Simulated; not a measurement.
{"formula": "CaTaIr2", "space_group": "P4/mmm", "property": "optical response and colour of a metal", "method": {"name": "r²SCAN", "program": "dft", "known_error": "In our tests on 21 metals, its reflectance near 633 nm missed the measured one by 4 percentage points in the median, but by 19 to 28 in copper, TiN and AuAl₂, and in an earlier test by 38 in VN."}, "notes": ["The spectrum is that of independent particles, without local fields or spin–orbit coupling. The free electrons' damping isn't calculated, but taken as 0.1 eV. The transitions between bands are smeared by 0.1 eV, and their lifetimes, which would smooth peaks and dips, are left out.", "A reflectance is a flat surface's at normal incidence, and the colour is that of its mirror reflection in daylight. They and ε are means over polarisations. The film is free-standing and has that mean ε, and the sunlight is AM1.5G. The sphere is far smaller than the wavelength, and a value for a range is a mean over photon energy. The dip is the lowest clear local minimum from 390 to 750 nm, and its place is only rough.", "The lowest plasmon is taken as the first energy at which ε₁ rises through zero with an ε₂ under 2, or under 5 if that zero is sharp. The strongest peak of energy loss can lie far higher. Over 8 eV ε₁ often grazes zero, so the plasmon can be many eV wide, and another zero could have counted. Its energy hasn't been tested against measurement."], "structure": {"cell": {"a": 3.131, "c": 7.473}, "sites": [["Ca", "1a", 0, 0, 0], ["Ta", "1b", 0, 0, 0.5], ["Ir", "2h", 0.5, 0.5, 0.2977]], "relaxed_in": "r²SCAN", "starting_structure": "a calculated one from the Alexandria database"}, "values": {"unscreened_plasma_energy_of_free_electrons_eV": 3.93, "least_unscreened_plasma_energy_over_polarisations_eV": 3.68, "polarisation_of_plasmon_and_onset": "along c", "lowest_plasmon_eV": 12.17, "interband_onset_eV": null, "reflectance_percent": {"450 nm": 49, "550 nm": 48, "633 nm": 47, "650 nm": 48}, "permittivity_at_633_nm": {"ε1": 4.6, "ε2": 15}, "dip_in_reflectance": {"wavelength_nm": 610, "reflectance_percent": 46}, "interband_ε2": {"0.5 eV": 32, "0.75 eV": 30, "1 eV": 27, "1.25 eV": 27, "1.5 eV": 31, "2 eV": 15, "3 eV": 16, "5 eV": 13}, "colour_CIELAB": {"L*": 75, "a*": -2, "b*": -2, "C*": 2}, "sunlight_absorbed_by_an_opaque_piece_percent": 47, "daylight_through_a_10_nm_film_percent": 25, "width_of_hyperbolic_range_eV": 0.0, "absorption_of_a_small_sphere_in_water_um2_per_um3": {"400 to 700 nm": 12, "700 to 1350 nm": 4.7}, "mean_interband_ε2_from_800_to_2500_nm": 29}, "ground_state": {"method": "r²SCAN", "program": "dft", "energy_above_hull_meV_per_atom": 71, "magnetic_order": "none"}, "notes_on_the_results": {"notes": ["The free electrons' plasma energy is 3.93 eV (3.7 across c and 4.4 along c). The plasmon is given for light polarised along c, where the crystal conducts best. That polarisation's ε₁ first rises through zero at 0.90 eV, but with an ε₂ of 10 that is too damped to count as a plasmon. The lowest zero that is sharp, or has little loss, is the plasmon at 12.17 eV.", "Up to 8 eV, the mean ε₂ of the transitions between bands has local peaks of 20 at 2.5 eV and 16 at 4.7 eV. For light polarised along c, the ε₂ of the transitions between bands is already over 1 at 0.3 eV, the lowest energy that is looked at, so no onset is given. A clear window, in which it stays under 1 just above the plasmon, is looked for only where the plasmon lies under 5 eV.", "At 633 nm, depending on the polarisation, it reflects 50% across c and 41% along c, a contrast of 8 points by the unrounded values.", "Between 0.5 and 5 eV, a small sphere of it in water absorbs with its most prominent peak at 3.72 eV, where its cross-section for each volume is 30 μm² per μm³ and ε is −0.60 + 12i for the polarisation that absorbs most. By 5 eV that cross-section has risen further, to 41. The sphere's plasmon needs ε₁ near −3.5 and a small ε₂.", "From 3.29 eV to 3.77 eV, ε₁ is negative for one polarisation and positive for another, and that is the widest of several such stretches. But to count as hyperbolic it has to be larger in size than ε₂ in both, and no such range is 0.05 eV wide. Within that stretch it comes nearest at 3.48 eV, where ε is −2.1 + 14i across c and 2.1 + 9.6i along c."]}, "run_times": {"this_property": ["r²SCAN single point with independent-particle optics (4 atoms, 784 k-points, 196-point k-mesh for the optics, 73 bands, k·p interpolation between the k-points): 39 s on 4 vCPUs (Intel Xeon)."]}}